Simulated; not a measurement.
{"formula": "Li2CdSnS4", "space_group": "Pmn2_1", "property": "point defect", "of": {"defect": "Sn vacancy"}, "method": {"name": "HSE06 supercell at one k-point, with the atoms held where r²SCAN left them after a search in PBEsol, and corrected for its size", "program": "VASP 6.6.1, with our DFT code for the band gap and the permittivities, and pydefect 0.10.1 for the correction"}, "notes": ["Charges from +2 to −4 were calculated, in a supercell of 48 atoms whose images lie 9.6 Å apart. There, at one mean-value k-point, away from Γ, VASP relaxed 50 defect structures with PBEsol, and then, with r²SCAN, the best at each charge that the defect held. A relaxation stops, often at its first step in the second functional, once it is predicted to gain under 4 meV more in the first or 8 meV in the second, and that gain is counted. One that runs out of steps may have up to 50 meV left. The size correction (after Kumagai and Oba) uses a static permittivity of 6.5 to 8.2 by axis.", "Only the nearest neighbours are listed, so longer bonds may be left out.", "The remaining notes are on the crystal's structure and ground state.", "The gap in r²SCAN is typically 20 to 30% too narrow, by our tests."], "caution": "Some of these results are doubtful; see the notes after them.", "structure": {"cell": {"a": 8, "b": 6.988, "c": 6.536}, "sites": [["Li", "4b", 0.2482, 0.1684, 0], ["Cd", "2a", 0, 0.3419, 0.5], ["Sn", "2a", 0, 0.6698, 0.9977], ["S", "2a", 0, 0.3424, 0.1089], ["S", "2a", 0, 0.6847, 0.63], ["S", "4b", 0.2408, 0.8375, 0.1257]], "relaxed_in": "r²SCAN", "starting_structure": "a measured one from the Crystallography Open Database"}, "values": {"host_band_gap_eV": 3.07, "stable_charges": [2, 0, -2], "further_charges_may_be_stable": true, "transition_levels": [{"charges": "+2/0", "above_valence_band_eV": 1.68, "below_conduction_band_eV": 1.39}, {"charges": "0/-2", "above_valence_band_eV": 2.55, "below_conduction_band_eV": 0.52}]}, "ground_state": {"method": "r²SCAN", "program": "our DFT code", "energy_above_hull_meV_per_atom": 0, "magnetic_order": "none"}, "notes_on_the_results": {"notes": ["VASP then ran HSE06 on seven of the defect's structures and on the perfect cell, with the atoms held. Those are the states that were stable in r²SCAN or might become so, and the hybrid hasn't tested any other charge. The valence-band top is the perfect cell's highest level, moved by r²SCAN's step from its k-point to the true top, and the gap of 3.1 eV is HSE06's by our DFT code. These values leave out spin–orbit coupling, which narrows the ground state's gap by 0.02 eV.", "As the Fermi level rises through the gap, the defect's charge goes from +2 to 0, then −2. (+2/0) lies 1.68 eV above the valence-band top and 1.39 eV below the conduction-band bottom. It takes more than one electron at once, but there the charge +1 lies 0.02 eV higher, so near that a negative U isn't shown. (0/−2) lies 2.55 eV above the valence-band top and 0.52 eV below the conduction-band bottom. It takes more than one electron at once (negative U), and there the charge −1 lies 0.30 eV higher.", "Counting from the valence-band top, the study from r²SCAN's energies, in the same gap, has (+2/+1) at 1.44 eV; (+1/0) at 1.68 eV; (0/−2) at 2.44 eV.", "At a charge of −2, one S atom nearby moves 1.0 Å towards the site, and then has 1 S at 2.10 Å, 1 Li at 2.48 Å and 1 Cd at 2.53 Å, while 2 other S atoms move 0.9 to 1.0 Å. At a charge of 0, one S atom nearby moves 2.1 Å, into the empty site, and then has 2 S at 2.07 Å. At a charge of +2, one S atom nearby moves 2.1 Å, into the empty site, and then has 2 S at 2.01 to 2.08 Å, while one other S atom moves 1.9 Å towards the site, and 4 atoms have between them formed 3 S–S bonds of 2.01 to 2.08 Å.", "At a charge of −1 and −2 at least one starting structure didn't settle, or rearranged the whole cell, and is left out. At a charge of −2 or above, the vacancy's holes can bond the anions around it in many ways. So further starting structures brought those anions together, or moved one towards the empty site. The most promising new structures, if any, were also relaxed in r²SCAN, and count where it finds them clearly lower. A still lower one isn't ruled out.", "The study in r²SCAN has these doubts, which the hybrid hasn't tested. With the Fermi level at the conduction-band bottom, Li on Sn's site and a distant vacancy of Li together cost 1.5 eV less, so there this vacancy may turn into such a pair.", "HSE06 often makes so wide a gap too narrow, by a few tenths of an eV or, in the widest, by over 2 eV, so levels may lie further from one edge or both than is given, and one just inside the true gap may be missed."], "on_the_method": {"known_error": "This sort of defect wasn't checked systematically, but donors' levels deeper than 0.1 eV were 0.3 eV from measured ones on average, and anion vacancies' 0.5 eV."}}, "run_times": {"this_property": ["Our DFT code, r²SCAN single point (16 atoms, 36 k-points): 12 s on 4 vCPUs (Intel Xeon 6975P-C).", "Our DFT code, HSE06 single point (16 atoms, 36 k-points): 82 s on 16 vCPUs (AMD EPYC).", "Our DFT code, r²SCAN single point with band energies (16 atoms, 54 k-points, bands at 4 k-points): 20 s on 4 vCPUs (AMD EPYC).", "Our DFT code, r²SCAN DFPT Γ-point phonons, permittivity and Born charges with their ground state (16 atoms, 48 k-points, further k-points of its own for the field's response): 93 s on 16 vCPUs (Intel Xeon).", "pydefect, finite-size charge corrections, 50 runs: 2 to 3 s each on 4 vCPUs, summing to 1.9 min.", "Its runs, timed or not, include those on the perfect crystal, and the semilocal search for the defect's structures."]}}